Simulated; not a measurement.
{"formula": "NaPbYO3", "space_group": "P2_1/m", "property": "relaxed structure and formation energy", "method": {"name": "r²SCAN+rVV10", "program": "dft", "known_error": "On layered crystals in our tests, it missed measured formation enthalpies by 0.08 eV per atom and volumes by 1.9% on average. Its competing phases and elements may have used any of our builds. Put on one zero, their energies agreed within 0.13 meV per atom in nine of ten, but about one magnetic run in fifty ended in another state."}, "notes": ["A learned potential took the relaxation's first steps, and DFT finished it. No distortion of lower symmetry was looked for, except any that an order of spins or orbitals brings, so the crystal may be unstable against one.", "The values with spin–orbit coupling rest on a further run, with no atom moved. All the others leave it out. In our tests on four compounds of Pb, formation energies lay 0.12 eV per atom below measured enthalpies on average without the coupling, and 0.03 below with it.", "The hull is built from a list of measured and predicted phases of these elements, in the same method. Most of those were relaxed by a learned potential and then loosely by DFT, which in a few left the potential's cell as it was.", "In our tests the cohesive energies of 22 transition metals missed by 0.4 eV per atom on average, and a compound carries its elements' errors in proportion.", "Without spin–orbit coupling, which lowers free atoms of Tl, Pb, Bi and Po, the cohesive energy is too high.", "A label such as O1 counts that element's sites, in the structure's order.", "The formation energy is relative to bcc Na, fcc Pb, hcp Y (ferromagnetic in r²SCAN+rVV10, unlike the real metal; the moments lower that metal by about 40 meV per Y atom) and O₂ molecules.", "Our list of phases has no other structure of this formula, so none was compared.", "The gap in r²SCAN+rVV10 is typically 20 to 30% too narrow, by our tests."], "structure": {"cell": {"a": 6.487, "b": 3.401, "c": 8.568, "beta": 95.91}, "sites": [["Na", "2e", 0.0835, 0.25, 0.346], ["Pb", "2e", 0.7628, 0.25, 0.0346], ["Y", "2e", 0.4174, 0.25, 0.6562], ["O", "2e", 0.1309, 0.25, 0.7835], ["O", "2e", 0.4816, 0.25, 0.1724], ["O", "2e", 0.6943, 0.25, 0.5094]], "relaxed_in": "r²SCAN+rVV10", "before_relaxation": {"source": "a calculated one from the Alexandria database", "space_group": "P2_1/m", "cell": {"a": 6.554, "b": 3.453, "c": 8.801, "beta": 95.04}, "sites": [["Na", "2e", 0.0914, 0.25, 0.3418], ["Pb", "2e", 0.7586, 0.25, 0.0401], ["Y", "2e", 0.4157, 0.25, 0.6536], ["O", "2e", 0.1289, 0.25, 0.7855], ["O", "2e", 0.4784, 0.25, 0.1815], ["O", "2e", 0.6932, 0.25, 0.5081]]}}, "values": {"formation_energy_eV_per_atom": -2.41, "energy_above_hull_meV_per_atom": 79, "cohesive_energy_eV_per_atom": 5.26, "band_gap_eV": 2.82, "gap_is_direct": false, "least_direct_gap_eV": 2.86, "density_g_per_cm3": 6.48, "volume_Å3_per_atom": 15.67, "magnetic_order": "none", "formation_energy_with_spin_orbit_eV_per_atom": -2.37, "band_gap_with_spin_orbit_eV": 2.73, "least_direct_gap_with_spin_orbit_eV": 2.76, "dimensions_of_bonding": 2, "is_polar": false, "nearest_neighbours_Å": {"Y–O": 2.25, "Pb–O": 2.27, "Na–O": 2.4}, "neighbours": {"Na": "6 O (4 at 2.40 to 2.48 and 2 at 3.01 to 3.11 Å) [1 more O at 3.73 Å]", "Pb": "5 O (1 at 2.27, 2 at 2.36 and 2 at 2.82 Å) [1 more O at 3.37 Å]", "Y": "6 O (1 at 2.25, 2 at 2.28 and 3 at 2.30 Å) [YO₆ octahedron, angles 83 to 99°]", "O1": "1 Y at 2.25 Å, 2 Pb at 2.36 Å and 2 Na at 2.40 Å", "O2": "3 Pb (1 at 2.27 and 2 at 2.82 Å), 2 Y at 2.30 Å and 1 Na at 3.11 Å", "O3": "3 Y (2 at 2.28 and 1 at 2.30 Å) and 3 Na (2 at 2.48 and 1 at 3.01 Å)"}, "shortest_distances_of_other_pairs_Å": {"Na–Pb": 3.21, "Na–Y": 3.25, "Na–Na": 3.4, "Pb–Pb": 3.4, "Y–Y": 3.4, "Pb–Y": 3.45}, "lowest_mixture_of_other_formulas": [{"formula": "NaYO2", "space_group": "C2/c", "share_of_atoms": 0.667, "formation_energy_eV_per_atom": -3.098, "structure_is_from": "the Materials Project"}, {"formula": "PbO", "space_group": "P4/nmm", "share_of_atoms": 0.333, "formation_energy_eV_per_atom": -1.271, "structure_is_from": "the Materials Project"}], "energy_above_that_mixture_meV_per_atom": 79}, "notes_on_the_results": {"notes": ["Through its 6 O, Na shares edges with 4 Na, 1 Pb and 5 Y, and corners with 5 Pb and 3 Y. Through its 5 O, Pb shares edges with 1 Na, 4 Pb and 3 Y, and corners with 5 Na and 2 Y. Through its 6 O, Y shares edges with 5 Na, 3 Pb and 4 Y, and corners with 3 Na and 2 Pb.", "The strongest bonds, judged by their lengths, form layers, and the shortest contact between those is Pb–O at 2.82 Å. The longer bonds between the layers would make it count as three-dimensional if all were about 0.1 Å shorter, so calling it layered says little about how firmly the layers hold.", "No moments survive from a start with parallel spins.", "The band gap is indirect, from a point near k = (0.43, 0, 0.19) to the zone-boundary point k = (0, 0, 0.5). The least direct gap lies at the zone-boundary point k = (0, 0, 0.5). Here k is in the reciprocal axes of the conventional cell."]}, "run_times": {"relaxation_and_ground_state": ["The learned potential PET-MAD, first guess at the structure, which DFT may not use (12 atoms): 12 s on 4 vCPUs (Intel Xeon).", "r²SCAN+rVV10 single point, 2 runs (12 atoms): 7 s (36 k-points) and 12 s (48 k-points, spin-polarised) on 4 vCPUs (Intel Xeon).", "r²SCAN+rVV10 single point (12 atoms, 210 k-points): 10 s on 16 vCPUs (Intel Xeon).", "r²SCAN+rVV10 relaxation (12 atoms, 48 k-points, 7 steps): 9 s on 16 vCPUs (Intel Xeon).", "r²SCAN+rVV10 single point with band energies (12 atoms, 48 k-points, bands at 119 k-points): 6 s on 16 vCPUs (Intel Xeon).", "r²SCAN+rVV10 single point with band energies (12 atoms, 48 k-points, bands at 16 k-points): 7 s on 4 vCPUs (AMD EPYC).", "r²SCAN+rVV10+SOC single point with band energies (12 atoms, 36 k-points, bands at 14 k-points): 6 s on 16 vCPUs (AMD EPYC).", "Together these used 11 vCPU-minutes."]}}